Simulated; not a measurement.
{"material": "amorphous Sb₄₆Se₅₄", "family": "infrared chalcogenide glasses", "design": {"base": "Se", "second": "Sb", "second_percent": 46, "third": null, "third_percent": 0, "fourth": null, "fourth_percent": 0}, "nominal_atomic_percent": {"Sb": 46.0, "Se": 54.0}, "method": "One cell of this glass, which learned potentials quenched from the melt and DFT then relaxed. One cell's values scatter about the glass's. The melts were cooled under a load, which was chosen to bring six trial glasses near their measured densities. So fast a quench leaves more disorder than a real glass has, and the composition may really crystallise or unmix. VASP then calculated the cells in r²SCAN+rVV10 at one k-point, without spin. A learned potential proposes how the ions follow a strain or a field, and directions in which it slides are pinned. That can leave one cell's modulus a fifth too high. The moduli are Voigt's averages, an upper bound. Neighbours are counted within 0.4 Å of the sum of their covalent radii but not across four-membered rings, and their means are over the atoms. The mean bond length averages each kind of bond's median. The formation energy is from the elements' crystals and molecules, with no correction. The electrons' responses are plain r²SCAN's. The spectrum is of independent electrons on a finer mesh, with the empty bands raised by HSE06's shift. Tauc's line is fitted where α is 100,000 to 400,000 per cm. The index is at 1550 nm, from that spectrum alone. The index leaves out the defects' absorption, below the Tauc gap or under 0.25 eV in r²SCAN. A nearly gapless cell's index can be a fifth from the others'.", "check_against_measurements": {"summary": "Against measurements on chalcogenide films and glasses, this method's mean error, and its root-mean-square error in a change, were: density 3% low and 4% (32 cases, and 1 with no value); Young's modulus 14% low and 20% (32 cases); index 7% high and 11% (18 cases); dielectric constant κ 4% high and 24% (8 cases, and 2 with no value); Tauc gap 22% low and 29% (27 cases). Over amorphous materials of all sorts, they were 1% high and 2% for 50 bond lengths, and 1% high and 13% for 53 coordination numbers. Between like materials the Tauc gap did no better than predicting no change. There were too few cases to judge dielectric constant κ. No formation energy or thermal conductivity was compared.", "properties": {"density": {"bar": "met", "least_change_taken_as_resolved": "10%"}, "Young's modulus": {"bar": "missed, with an error in a change of 20%, against a bar of 13% and 44% for predicting no change", "least_change_taken_as_resolved": "22%"}, "refractive index": {"bar": "missed, with an error in a change of 11%, against a bar of 3.5% and 22% for predicting no change", "least_change_taken_as_resolved": "13%"}, "mean bond length": {"bar": "missed, with an error in a change of 2.7% among films, against a bar of 2% and 22% for predicting no change", "least_change_taken_as_resolved": "4%"}, "mean coordination number": {"bar": "missed, with an error in a change of 13% (15% among films), against a bar of 10% and 69% for predicting no change", "least_change_taken_as_resolved": "17%"}}, "failed": {"Tauc gap, between like materials": "an error in a change of 29%, against a bar of 9% and 24% for predicting no change"}}, "atoms_in_the_cell": {"Sb": 46, "Se": 54}, "density_g_per_cm3": 5.384, "youngs_modulus_gpa": 20.305, "mean_coordination": 2.62, "mean_bond_length_angstrom": 2.688, "formation_energy_ev_per_atom": -0.154, "static_dielectric_constant": 28.729, "refractive_index": 3.787, "tauc_gap_ev": 0.955, "bulk_modulus_gpa": 18.514, "shear_modulus_gpa": 7.707, "electronic_dielectric_constant": 13.09, "hse06_gap_between_levels_at_gamma_ev": 0.763, "failures": [], "structure_from_the_learned_potential": {"cubic_cell_side_angstrom": 14.407, "positions_angstrom": {"Sb": [[8.681, 13.464, 1.763], [4.571, 4.343, 9.845], [11.465, 6.27, 0.627], [12.969, 9.973, 8.041], [12.938, 8.289, 13.552], [13.141, 13.052, 3.244], [2.629, 13.772, 8.144], [4.957, 12.614, 14.345], [0.588, 5.355, 2.256], [10.861, 11.234, 10.998], [1.58, 11.232, 5.523], [6.116, 6.628, 5.887], [3.441, 2.434, 6.503], [5.439, 4.993, 1.229], [0.144, 4.626, 9.226], [8.855, 3.649, 8.387], [1.614, 1.936, 12.02], [7.99, 8.596, 9.058], [2.065, 5.02, 6.452], [0.082, 12.115, 0.018], [7.891, 8.943, 1.484], [12.861, 1.385, 2.18], [12.707, 1.192, 10.181], [8.692, 1.829, 4.495], [7.934, 1.11, 9.572], [1.694, 8.338, 9.89], [2.574, 8.163, 3.732], [6.167, 11.943, 6.621], [9.444, 5.734, 3.706], [10.998, 12.89, 6.613], [2.764, 6.407, 13.307], [4.558, 10.63, 9.984], [8.123, 12.296, 10.484], [12.273, 2.436, 5.986], [8.331, 9.678, 5.16], [2.435, 1.937, 2.267], [14.162, 8.465, 4.604], [13.237, 9.969, 1.463], [11.968, 13.277, 13.285], [7.208, 1.339, 13.212], [10.806, 11.393, 0.792], [1.435, 13.22, 2.277], [11.92, 5.7, 8.776], [8.047, 6.425, 12.699], [5.423, 0.003, 3.621], [2.219, 10.451, 13.18]], "Se": [[0.368, 6.526, 11.129], [7.207, 1.429, 2.264], [11.477, 10.374, 5.918], [13.968, 1.966, 7.968], [8.457, 11.545, 7.923], [10.326, 3.394, 3.041], [6.636, 0.079, 5.947], [3.412, 6.222, 8.366], [9.676, 9.491, 13.802], [5.799, 1.442, 11.047], [2.971, 3.904, 0.581], [4.595, 2.6, 4.164], [0.973, 7.853, 0.18], [4.482, 7.349, 0.685], [6.213, 8.528, 4.05], [3.683, 5.809, 4.488], [10.37, 5.285, 12.823], [8.116, 6.328, 1.377], [6.881, 11.944, 2.811], [8.819, 7.541, 6.634], [10.119, 14.098, 3.934], [2.61, 10.995, 2.88], [5.606, 3.324, 7.683], [2.637, 2.586, 9.663], [13.989, 7.68, 7.17], [11.102, 0.88, 0.311], [3.083, 9.209, 6.061], [12.023, 12.768, 9.166], [6.276, 4.504, 13.167], [7.579, 6.07, 10.031], [9.888, 9.18, 3.124], [11.204, 8.96, 9.712], [7.281, 4.659, 4.616], [1.608, 11.47, 8.309], [4.439, 0.686, 0.116], [6.766, 10.183, 11.365], [0.711, 3.218, 3.882], [13.79, 3.349, 11.502], [3.073, 13.387, 5.589], [7.356, 13.066, 13.383], [3.552, 12.474, 12.035], [10.118, 1.492, 7.155], [5.681, 9.085, 7.962], [10.803, 3.695, 10.027], [0.503, 14.27, 10.955], [0.424, 1.284, 0.475], [13.413, 13.72, 5.778], [11.696, 4.931, 6.325], [3.723, 8.262, 11.624], [5.233, 13.014, 8.865], [12.961, 6.496, 3.468], [0.431, 10.232, 11.381], [9.459, 1.079, 11.676], [13.319, 4.411, 0.497]]}}, "structure_relaxed_by_dft": {"cubic_cell_side_angstrom": 14.491, "positions_angstrom": {"Sb": [[8.796, 13.472, 1.751], [4.521, 4.343, 9.799], [11.543, 6.535, 0.475], [13.147, 9.933, 8.024], [13.227, 8.411, 13.464], [13.215, 13.049, 3.294], [2.829, 13.688, 8.503], [4.882, 13.286, 0.061], [0.381, 5.286, 2.259], [11.082, 11.392, 11.149], [1.674, 11.169, 5.827], [6.329, 6.883, 6.012], [3.33, 2.344, 6.494], [5.489, 5.005, 1.139], [0.044, 4.787, 9.272], [8.854, 3.657, 8.247], [1.426, 2.087, 12.044], [8.173, 8.667, 9.117], [2.104, 5.012, 6.285], [0.376, 12.137, 14.374], [8.046, 8.817, 1.365], [12.747, 1.284, 2.162], [12.7, 1.298, 9.986], [8.644, 1.711, 4.559], [7.962, 1.188, 9.649], [1.749, 8.311, 10.078], [2.531, 8.132, 3.695], [6.241, 11.85, 7.004], [9.421, 5.644, 3.78], [11.151, 12.941, 6.74], [2.884, 6.41, 13.333], [4.743, 10.674, 10.414], [8.328, 12.398, 10.716], [12.294, 2.476, 5.839], [8.176, 10.164, 4.739], [2.28, 1.907, 1.976], [14.178, 8.557, 4.521], [13.472, 10.079, 1.341], [11.855, 13.372, 13.331], [7.306, 1.62, 13.292], [10.979, 11.434, 0.762], [1.458, 13.227, 2.331], [11.867, 5.857, 8.66], [8.036, 6.525, 12.632], [5.371, 14.317, 3.917], [2.521, 10.347, 13.679]], "Se": [[0.362, 6.496, 11.33], [7.108, 1.132, 2.335], [11.533, 10.448, 6.006], [14.014, 2.144, 7.854], [8.61, 11.582, 8.164], [10.259, 3.283, 3.077], [6.769, 14.402, 6.094], [3.373, 6.16, 8.281], [9.842, 9.476, 13.897], [5.834, 1.549, 11.152], [2.806, 4.128, 0.56], [4.543, 2.36, 4.2], [1.069, 7.849, 0.173], [4.648, 7.394, 0.575], [6.215, 8.603, 4.01], [3.668, 5.803, 4.378], [10.483, 5.628, 12.708], [8.2, 6.151, 1.38], [7.049, 11.687, 2.783], [8.772, 7.76, 6.671], [10.142, 14.105, 4.012], [2.661, 11.152, 3.251], [5.514, 3.104, 7.73], [2.524, 2.63, 9.726], [14.059, 7.652, 7.018], [10.867, 0.837, 0.344], [3.106, 9.042, 6.09], [12.273, 12.793, 9.236], [6.245, 4.584, 13.127], [7.613, 6.124, 10.053], [9.945, 9.1, 3.135], [11.542, 8.924, 9.772], [7.242, 4.725, 4.782], [1.989, 11.3, 8.617], [4.272, 1.24, 14.236], [7.028, 10.292, 11.67], [0.563, 3.083, 3.81], [13.64, 3.443, 11.403], [3.177, 13.338, 5.938], [7.327, 13.401, 13.578], [3.615, 12.533, 12.407], [10.142, 1.538, 7.137], [5.725, 9.187, 8.267], [10.726, 3.875, 9.976], [0.305, 14.48, 10.988], [0.2, 1.25, 0.386], [13.511, 13.842, 5.776], [11.7, 4.961, 6.216], [3.983, 8.023, 11.435], [5.423, 13.116, 9.174], [12.9, 6.659, 3.375], [0.866, 10.265, 11.693], [9.476, 1.467, 11.739], [13.173, 4.446, 0.463]]}}, "run_times": ["melt and quench on a learned NEP in LAMMPS, and an anneal on PET-MAD-S 1.6, 6 runs (100 atoms): 689 to 873 s each on 4 vCPUs (Intel Xeon).", "r²SCAN+rVV10 relaxation in VASP, 6 runs (100 atoms): 651 to 1,660 s each on 16 vCPUs (AMD EPYC, Intel Xeon).", "r²SCAN response to a field in VASP, 4 runs (100 atoms): 1,542 to 2,703 s each on 16 vCPUs (AMD EPYC).", "r²SCAN+rVV10 force constants in VASP, 4 runs (100 atoms): 620 to 738 s each on 16 vCPUs (AMD EPYC, Intel Xeon).", "r²SCAN+rVV10 elastic constants in VASP, 6 runs (100 atoms): 554 to 1,279 s each on 16 vCPUs (AMD EPYC).", "HSE06 levels in VASP, 4 runs (100 atoms): 169 to 247 s each on 16 vCPUs (AMD EPYC, Intel Xeon).", "r²SCAN optical spectrum in VASP, 4 runs (100 atoms): 412 to 584 s each on 16 vCPUs (AMD EPYC, Intel Xeon)."]}